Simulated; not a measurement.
{"formula": "CdSb2", "space_group": "I4_122", "property": "Bader charges", "method": {"name": "r²SCAN+rVV10, with Bader's analysis of the density", "program": "our DFT code", "known_error": "In our tests on over 100 crystals, our DFT code's and VASP's mean charges of an element differed by 0.01 e in the median, and by about 0.3 e at most, in perchlorates, where our DFT code's match a calculation with all the electrons."}, "notes": ["A Bader charge is not an oxidation state: in a salt it's usually smaller, and in an alloy it also counts how the atoms share the space.", "Our own script averages the atoms' charges, and gives any maximum of the density on a bond between two like atoms of a non-metal or metalloid to those atoms.", "The values leave out spin–orbit coupling."], "caution": "The crystal's structure or ground state is in some doubt; see the notes after the results.", "structure": {"cell": {"a": 8.652, "c": 5.04}, "sites": [["Cd", "4a", 0, 0, 0], ["Sb", "8f", 0.4569, 0.25, 0.125]], "relaxed_in": "r²SCAN+rVV10", "starting_structure": "a calculated one from the Alexandria database"}, "values": {"mean_charges_e": {"Cd": 0.4, "Sb": -0.2}, "mean_basin_volumes_Å3": {"Cd": 25.1, "Sb": 34.6}}, "ground_state": {"method": "r²SCAN+rVV10", "program": "our DFT code", "energy_above_hull_meV_per_atom": 20, "magnetic_order": "none"}, "notes_on_the_results": {"notes": ["The remaining notes are on the crystal's structure and ground state.", "In r²SCAN+rVV10, a gap as narrow as this crystal's is often half the real one, or less."]}, "run_times": {"this_property": ["Our DFT code, r²SCAN+rVV10 single point with Bader charges (6 atoms, 180 k-points): 21 s on 4 vCPUs (AMD EPYC)."]}}